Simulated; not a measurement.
{"material": "amorphous SiO₂/largely crystalline HfO₂ with an oxide layer of 75% In and 25% Ca", "family": "dipole layers between amorphous silica and largely crystalline hafnia", "design": {"dopant": "Ca", "codopant": "In", "share": 75}, "added_cations_1e14_per_cm2": {"Ca": 1.81, "In": 5.44}, "method": "Learned potentials made this structure. NEP89 quenched the two films, and PET-MAD relaxed them, and then, with every mass set to 25 u, melted the middle of the stack at 5000 K, held it at 3200 K for 4.5 ps, cooled it to 1400 K in 9 ps and then to 100 K, and relaxed it. r²SCAN at 500 eV (PAW, Γ point, dipole correction) then relaxed it for up to 12 steps, towards 0.12 eV/Å. Atoms tagged 0 stayed where the potentials put them, and those tagged 2 moved as one body. The undoped stacks' and crystalline oxides' values were calculated beforehand in the DFT code, with the same PAW files. A threshold shift is the vacuum step of a blank, which is the same stack with a layer of HfO₂, less this stack's.", "check_against_measurements": "This method missed its check: for six elements, differences between mean shifts were 0.32 V off, where 0.25 was allowed and predicting no change gives 0.44. That supports a large change's direction, and not its size. The other quantities are unchecked. No measured shift was compared for Ca. No measured shift was compared for In.", "limits": "There is no silicon channel, gate metal or fixed charge, and the layer was put at the interface by hand. The potentials have no explicit long-range electrostatics. PET-MAD's energies favour large dipoles more than r²SCAN's do, so it probably exaggerates differences between layers. The slab's free faces can set its gap. The melt's height is fixed by an assumed volume for each oxide, which the added thickness mostly repeats.", "note": "This is one small glass. Its step scatters from glass to glass by 0.6 to 1.2 V, depending on the layer, so only the mean of many is a prediction. A state's shares are as the DFT code divides it among the atoms, and another division would give other shares.", "zero_of_the_shifts": "The blank only adds HfO₂ to HfO₂, which should shift nothing, yet its vacuum step lies 0.26 ± 0.05 V from that of the stack with no layer, for an unknown cause. So the zero of these shifts is unsure by about that much, and those from the blank were mostly more negative than the measured ones.", "threshold_shift_of_all_cells_V": {"mean": -0.485, "standard_error": 0.079, "cells": 127, "mean_from_the_stack_with_no_layer": -0.219}, "r2SCAN": {"vacuum_step_hafnia_less_silica_eV": -2.208, "slab_gap_eV": 2.722, "highest_filled_state_shares": {"Si": 0.04, "O": 0.95, "Hf": 0.0, "In": 0.01, "Ca": 0.0}, "lowest_empty_state_shares": {"Si": 0.03, "O": 0.53, "Hf": 0.05, "In": 0.38, "Ca": 0.01}, "threshold_shift_V": 0.342, "largest_force_left_eV_per_angstrom": 0.081, "dopants": {"Ca": {"effective_coordination_number": 4.61, "oxygen_bond_angstrom": 2.332, "share_of_its_oxygens_on_Si": 0.78, "share_of_its_oxygens_on_Hf": 0.44}, "In": {"effective_coordination_number": 4.86, "oxygen_bond_angstrom": 2.143, "share_of_its_oxygens_on_Si": 0.62, "share_of_its_oxygens_on_Hf": 0.38}}, "Si_O_Si_bridges": 40, "oxygens_on_one_Si": 16, "O_O_bonds": 0}, "structure_from_the_learned_potentials": {"cell_angstrom": [10.5, 10.5, 29.0], "elements": "Si O O O O Si O Si O O O O O O O O Si O O O O Si Si O Si Si Si Si O O O O O O O O O Si O O O Si Si O O O Si O Si Si Si Si O O Si O O O O O O O Si Si O O Si Si O Si O O O O O O O Hf O O O O O O Hf Hf Hf Hf Hf Hf Hf O O Hf Hf Hf Hf Hf Hf Hf Hf Hf Hf O O O O O Hf O O O Hf O O Hf O O O O O O O O O O O O O Hf O O Hf O O O O O Hf O O O O O In O O In In Ca O In O O O O O O In Ca O In O", "tags": "0000011001100101111111111000100010000001101111100111010010010100111111102211121211121211122221211111122122122111212211122212221222112222111221121111111111111111111", "positions_angstrom": [[9.438, 1.567, 7.39], [3.667, 6.087, 7.549], [10.252, 8.343, 5.769], [7.912, 2.169, 7.543], [0.241, 3.894, 8.671], [9.993, 9.223, 11.903], [5.071, 10.007, 13.79], [0.986, 3.529, 7.298], [6.335, 0.138, 7.304], [6.49, 5.024, 11.333], [3.467, 8.722, 12.024], [3.45, 8.221, 9.073], [4.907, 9.695, 5.412], [10.131, 0.154, 11.154], [9.073, 8.654, 8.269], [0.852, 4.131, 13.577], [0.566, 5.572, 12.733], [4.508, 0.709, 11.416], [0.165, 5.206, 11.18], [3.981, 7.365, 14.157], [1.884, 6.517, 12.734], [5.596, 6.325, 11.11], [4.32, 3.522, 15.164], [0.403, 8.956, 13.144], [9.903, 4.805, 9.765], [6.342, 1.71, 7.66], [2.511, 9.424, 8.482], [1.383, 8.343, 5.973], [10.221, 8.136, 10.682], [2.467, 2.821, 7.42], [5.47, 8.047, 7.353], [5.261, 2.635, 6.843], [6.746, 2.314, 11.438], [9.355, 0.16, 6.609], [1.267, 4.969, 6.624], [10.402, 2.577, 6.534], [9.43, 6.233, 9.009], [3.481, 10.419, 5.824], [10.253, 1.352, 8.784], [1.768, 10.328, 9.584], [5.399, 6.54, 9.524], [2.72, 5.62, 6.303], [3.955, 10.191, 12.61], [8.599, 3.933, 10.243], [5.784, 1.704, 9.195], [4.159, 6.145, 11.795], [0.256, 0.95, 15.581], [7.583, 8.795, 6.024], [6.082, 9.27, 6.489], [5.913, 1.126, 10.701], [3.32, 7.234, 12.669], [9.189, 7.707, 9.525], [2.229, 6.995, 5.539], [6.694, 10.183, 10.716], [9.071, 9.065, 6.68], [2.196, 9.582, 5.254], [0.182, 9.889, 15.746], [1.453, 8.596, 7.579], [3.56, 4.339, 5.636], [6.148, 7.697, 11.969], [3.37, 10.364, 7.465], [7.7, 7.81, 10.124], [4.518, 7.212, 8.362], [3.714, 2.834, 6.323], [5.402, 0.702, 19.755], [8.166, 3.895, 12.916], [7.204, 8.779, 11.29], [7.512, 3.761, 11.465], [2.676, 0.364, 13.318], [0.636, 0.914, 10.109], [1.31, 2.128, 10.917], [3.457, 1.497, 5.393], [0.222, 9.805, 21.719], [3.727, 2.031, 21.928], [0.806, 3.836, 17.774], [8.828, 0.775, 19.785], [3.731, 0.821, 17.868], [7.225, 0.559, 23.308], [5.531, 3.368, 20.024], [7.221, 9.805, 21.721], [1.551, 6.856, 16.259], [5.453, 5.921, 19.781], [1.949, 3.368, 20.082], [5.473, 6.966, 23.739], [7.089, 4.662, 19.615], [3.725, 0.557, 23.307], [8.788, 2.108, 18.108], [7.152, 10.12, 19.607], [1.862, 7.41, 18.415], [1.974, 8.396, 22.204], [8.974, 3.149, 22.224], [8.972, 4.523, 23.693], [1.975, 1.709, 23.743], [8.967, 7.741, 18.085], [5.474, 8.396, 22.204], [0.172, 10.183, 19.641], [2.045, 2.076, 18.204], [5.37, 2.126, 18.179], [5.471, 7.452, 18.404], [3.706, 4.791, 19.609], [3.705, 10.025, 19.561], [7.223, 5.816, 23.318], [3.723, 5.816, 23.318], [5.45, 8.668, 20.085], [8.973, 6.965, 23.739], [5.472, 9.77, 23.671], [5.818, 7.035, 16.373], [1.972, 4.523, 23.692], [5.475, 3.148, 22.224], [3.707, 8.607, 18.08], [10.383, 6.332, 18.578], [0.276, 8.827, 18.14], [0.223, 5.815, 23.317], [3.682, 6.17, 17.994], [3.722, 4.556, 21.739], [0.224, 0.559, 23.307], [7.139, 1.011, 17.942], [2.962, 4.381, 15.701], [9.388, 1.754, 16.151], [0.223, 4.557, 21.737], [5.473, 4.524, 23.692], [7.224, 4.558, 21.738], [1.976, 8.647, 20.072], [0.224, 2.034, 21.928], [8.976, 9.768, 23.672], [1.972, 6.965, 23.737], [3.705, 3.384, 18.228], [3.724, 7.279, 21.922], [0.223, 7.279, 21.92], [8.974, 8.395, 22.204], [8.943, 8.7, 20.037], [8.997, 3.671, 19.8], [1.976, 3.148, 22.224], [8.975, 1.708, 23.746], [7.223, 7.279, 21.921], [7.226, 2.034, 21.929], [1.665, 1.553, 16.205], [0.184, 1.566, 14.033], [0.394, 4.664, 19.576], [5.477, 1.708, 23.746], [1.975, 9.77, 23.672], [2.014, 5.935, 19.84], [7.112, 8.77, 18.11], [3.719, 9.804, 21.719], [1.925, 2.254, 12.884], [2.027, 0.666, 19.758], [4.953, 2.358, 16.136], [3.841, 6.253, 15.858], [10.484, 8.015, 14.916], [6.147, 8.203, 14.341], [3.765, 2.745, 13.872], [7.314, 5.398, 16.255], [5.466, 4.722, 15.178], [0.141, 1.305, 18.355], [7.564, 6.185, 18.357], [10.062, 6.257, 13.793], [8.374, 9.057, 12.383], [9.159, 4.46, 15.889], [9.344, 3.123, 14.279], [3.686, 0.602, 15.386], [8.785, 7.453, 16.116], [0.81, 4.89, 15.904], [7.064, 3.59, 17.864]]}, "structure_after_r2SCAN": {"cell_angstrom": [10.5, 10.5, 29.0], "elements": "Si O O O O Si O Si O O O O O O O O Si O O O O Si Si O Si Si Si Si O O O O O O O O O Si O O O Si Si O O O Si O Si Si Si Si O O Si O O O O O O O Si Si O O Si Si O Si O O O O O O O Hf O O O O O O Hf Hf Hf Hf Hf Hf Hf O O Hf Hf Hf Hf Hf Hf Hf Hf Hf Hf O O O O O Hf O O O Hf O O Hf O O O O O O O O O O O O O Hf O O Hf O O O O O Hf O O O O O In O O In In Ca O In O O O O O O In Ca O In O", "tags": "0000011001100101111111111000100010000001101111100111010010010100111111102211121211121211122221211111122122122111212211122212221222112222111221121111111111111111111", "positions_angstrom": [[9.438, 1.567, 7.39], [3.667, 6.087, 7.549], [10.252, 8.343, 5.769], [7.912, 2.169, 7.543], [0.241, 3.894, 8.671], [10.002, 9.254, 11.845], [5.023, 10.09, 13.666], [0.986, 3.529, 7.298], [6.335, 0.138, 7.304], [6.388, 5.001, 11.264], [3.423, 8.799, 11.874], [3.45, 8.221, 9.073], [4.907, 9.695, 5.412], [10.102, 0.18, 11.101], [9.073, 8.654, 8.269], [0.797, 4.193, 13.505], [0.54, 5.622, 12.627], [4.469, 0.768, 11.316], [0.168, 5.192, 11.11], [3.906, 7.549, 14.04], [1.846, 6.576, 12.648], [5.566, 6.348, 11.093], [4.27, 3.624, 14.883], [0.473, 9.005, 13.044], [9.878, 4.799, 9.723], [6.342, 1.71, 7.66], [2.511, 9.424, 8.482], [1.383, 8.343, 5.973], [10.223, 8.136, 10.661], [2.467, 2.821, 7.42], [5.47, 8.047, 7.353], [5.261, 2.635, 6.843], [6.756, 2.311, 11.438], [9.355, 0.16, 6.609], [1.267, 4.969, 6.624], [10.402, 2.577, 6.534], [9.43, 6.233, 9.009], [3.481, 10.419, 5.824], [10.253, 1.352, 8.784], [1.768, 10.315, 9.59], [5.417, 6.564, 9.51], [2.72, 5.62, 6.303], [3.902, 10.254, 12.489], [8.556, 3.951, 10.192], [5.801, 1.727, 9.188], [4.115, 6.209, 11.75], [0.099, 0.994, 15.332], [7.583, 8.795, 6.024], [6.082, 9.27, 6.489], [5.914, 1.142, 10.681], [3.265, 7.335, 12.558], [9.186, 7.704, 9.512], [2.229, 6.995, 5.539], [6.679, 10.19, 10.732], [9.071, 9.065, 6.68], [2.196, 9.582, 5.254], [-0.145, 9.959, 15.543], [1.453, 8.596, 7.579], [3.56, 4.339, 5.636], [6.152, 7.702, 11.962], [3.37, 10.364, 7.465], [7.704, 7.815, 10.121], [4.518, 7.212, 8.362], [3.714, 2.834, 6.323], [5.253, 0.852, 19.485], [8.092, 4.032, 12.836], [7.208, 8.785, 11.28], [7.455, 3.789, 11.395], [2.621, 0.42, 13.204], [0.641, 0.915, 10.074], [1.306, 2.162, 10.824], [3.457, 1.497, 5.393], [0.064, 9.967, 21.42], [3.568, 2.193, 21.628], [0.725, 3.985, 17.494], [8.662, 0.926, 19.49], [3.601, 0.956, 17.6], [7.067, 0.721, 23.009], [5.37, 3.52, 19.742], [7.063, 9.966, 21.422], [1.393, 6.971, 16.034], [5.295, 6.056, 19.5], [1.8, 3.514, 19.796], [5.315, 7.128, 23.44], [6.936, 4.811, 19.337], [3.566, 0.719, 23.007], [8.627, 2.262, 17.821], [6.993, 10.268, 19.303], [1.703, 7.543, 18.138], [1.815, 8.558, 21.904], [8.816, 3.311, 21.924], [8.814, 4.685, 23.393], [1.816, 1.871, 23.444], [8.803, 7.889, 17.795], [5.316, 8.558, 21.904], [0.013, 10.342, 19.35], [1.905, 2.205, 17.924], [5.234, 2.272, 17.915], [5.322, 7.578, 18.138], [3.545, 4.921, 19.317], [3.558, 10.16, 19.266], [7.064, 5.977, 23.019], [3.565, 5.978, 23.018], [5.298, 8.819, 19.794], [8.814, 7.126, 23.439], [5.314, 9.932, 23.371], [5.716, 7.095, 16.167], [1.813, 4.685, 23.393], [5.316, 3.309, 21.925], [3.564, 8.744, 17.78], [10.213, 6.475, 18.312], [0.119, 8.966, 17.878], [0.065, 5.977, 23.017], [3.529, 6.3, 17.728], [3.563, 4.717, 21.439], [0.066, 0.721, 23.007], [6.986, 1.146, 17.646], [2.902, 4.454, 15.434], [9.243, 1.836, 15.898], [0.064, 4.719, 21.438], [5.315, 4.686, 23.393], [7.066, 4.719, 21.438], [1.838, 8.796, 19.781], [0.066, 2.196, 21.629], [8.818, 9.93, 23.372], [1.814, 7.127, 23.438], [3.561, 3.514, 17.941], [3.565, 7.441, 21.622], [0.064, 7.44, 21.621], [8.816, 8.556, 21.904], [8.767, 8.852, 19.739], [8.846, 3.815, 19.516], [1.817, 3.31, 21.924], [8.816, 1.87, 23.446], [7.065, 7.44, 21.621], [7.067, 2.195, 21.63], [1.514, 1.573, 15.964], [0.073, 1.611, 13.794], [0.236, 4.808, 19.279], [5.318, 1.87, 23.446], [1.816, 9.932, 23.373], [1.853, 6.073, 19.55], [6.95, 8.918, 17.802], [3.56, 9.966, 21.419], [1.882, 2.319, 12.76], [1.88, 0.805, 19.468], [4.87, 2.462, 15.874], [3.758, 6.318, 15.621], [10.365, 8.068, 14.741], [6.179, 8.358, 14.283], [3.74, 2.861, 13.579], [7.233, 5.499, 15.977], [5.407, 4.822, 14.899], [-0.013, 1.491, 18.116], [7.445, 6.342, 18.142], [9.997, 6.304, 13.647], [8.394, 9.066, 12.364], [9.064, 4.525, 15.758], [9.252, 3.182, 14.138], [3.617, 0.666, 15.224], [8.561, 7.533, 15.827], [0.729, 4.988, 15.635], [6.909, 3.737, 17.595]]}, "run_times": ["melt and quench of 2 cells with the learned potential PET-MAD, 64 runs (163 atoms): 2,152 to 5,158 s each on 4 vCPUs (AMD EPYC, Intel Xeon).", "r²SCAN relaxation, 127 runs (163 atoms): 127 to 1,056 s each on 16 vCPUs (AMD EPYC, Intel Xeon).", "HSE06 single point, 4 runs (163 atoms): 449 to 488 s each on 16 vCPUs (AMD EPYC)."]}